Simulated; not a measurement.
{"formula": "Zr2Ir3Al", "space_group": "P6_3/mmc", "property": "optical response and colour of a metal", "method": {"name": "r²SCAN", "program": "dft", "known_error": "In our tests on 21 metals, its reflectance near 633 nm missed the measured one by 4 percentage points in the median, but by 19 to 28 in copper, TiN and AuAl₂, and in an earlier test by 38 in VN."}, "notes": ["The spectrum is that of independent particles, without local fields or spin–orbit coupling. The free electrons' damping isn't calculated, but taken as 0.1 eV. The transitions between bands are smeared by 0.1 eV, and their lifetimes, which would smooth peaks and dips, are left out.", "A reflectance is a flat surface's at normal incidence, and the colour is that of its mirror reflection in daylight. They and ε are means over polarisations. The film is free-standing and has that mean ε, and the sunlight is AM1.5G. The sphere is far smaller than the wavelength, and a value for a range is a mean over photon energy.", "The lowest plasmon is taken as the first energy at which ε₁ rises through zero with an ε₂ under 2, or under 5 if that zero is sharp. The strongest peak of energy loss can lie far higher. Over 8 eV ε₁ often grazes zero, so the plasmon can be many eV wide, and another zero could have counted. Its energy hasn't been tested against measurement."], "structure": {"cell": {"a": 5.403, "c": 7.848}, "sites": [["Zr", "4f", "1/3", "2/3", 0.0587], ["Ir", "6h", 0.8304, 0.6608, 0.25], ["Al", "2a", 0, 0, 0]], "relaxed_in": "r²SCAN", "starting_structure": "a calculated one from the Open Quantum Materials Database"}, "values": {"unscreened_plasma_energy_of_free_electrons_eV": 3.63, "least_unscreened_plasma_energy_over_polarisations_eV": 3.38, "polarisation_of_plasmon_and_onset": "along c", "lowest_plasmon_eV": 18.37, "interband_onset_eV": null, "reflectance_percent": {"450 nm": 51, "550 nm": 54, "633 nm": 57, "650 nm": 59}, "permittivity_at_633_nm": {"ε1": -1.6, "ε2": 22}, "interband_ε2": {"0.5 eV": 76, "0.75 eV": 44, "1 eV": 32, "1.25 eV": 42, "1.5 eV": 36, "2 eV": 21, "3 eV": 18, "5 eV": 9.2}, "plasmonic_quality_−ε1/ε2_at_633_nm": 0.07, "colour_CIELAB": {"L*": 79, "a*": -1, "b*": 2, "C*": 2}, "sunlight_absorbed_by_an_opaque_piece_percent": 40, "daylight_through_a_10_nm_film_percent": 20, "width_of_hyperbolic_range_eV": 0.0, "absorption_of_a_small_sphere_in_water_um2_per_um3": {"400 to 700 nm": 12, "700 to 1350 nm": 3.8}, "mean_interband_ε2_from_800_to_2500_nm": 43}, "ground_state": {"method": "r²SCAN", "program": "dft", "energy_above_hull_meV_per_atom": 23, "magnetic_order": "none"}, "notes_on_the_results": {"notes": ["The free electrons' plasma energy is 3.63 eV (3.4 across c and 4.1 along c). The plasmon is given for light polarised along c, where the crystal conducts best. That polarisation's ε₁ first rises through zero at 1.00 eV, but with an ε₂ of 35 that is too damped to count as a plasmon. The lowest zero that is sharp, or has little loss, is the plasmon at 18.37 eV.", "Up to 8 eV, the mean ε₂ of the transitions between bands has a local peak of 42 at 1.3 eV. For light polarised along c, the ε₂ of the transitions between bands is already over 1 at 0.3 eV, the lowest energy that is looked at, so no onset is given. A clear window, in which it stays under 1 just above the plasmon, is looked for only where the plasmon lies under 5 eV.", "The absorption of a small sphere of it in water has no strong, clear peak between 0.5 and 5 eV, but rises to 56 μm² per μm³ by 5 eV. The sphere's plasmon needs ε₁ near −3.5 and a small ε₂.", "From 6.74 eV to 7.53 eV, ε₁ is negative for one polarisation and positive for another, and that is the widest of several such stretches. But to count as hyperbolic it has to be larger in size than ε₂ in both, and no such range is 0.05 eV wide. Within that stretch it comes nearest at 7.28 eV, where ε is 1.1 + 5.7i across c and −3.6 + 5.2i along c."]}, "run_times": {"this_property": ["r²SCAN single point with independent-particle optics (12 atoms, 384 k-points, 192 bands, k·p interpolation between the k-points): 2.4 min on 4 vCPUs (AMD EPYC)."]}}